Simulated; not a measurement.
{"formula": "Y6Ag5Au", "space_group": "Cmmm", "property": "electric field gradients and quadrupole couplings", "method": {"name": "r²SCAN", "program": "dft", "known_error": "In our tests on 74 crystals, 83 quadrupole couplings of various elements lay typically 10% from the measured ones, and within 25% four times in five, though small ones can be far off."}, "notes": ["Spin–orbit coupling is left out, which can move the gradients at and beside Au. In our tests it moved some heavy elements' by next to nothing, and Bi's in Bi₂Se₃ by over half."], "caution": "Some of these results are doubtful; see the notes after them.", "structure": {"cell": {"a": 5.11, "b": 15.344, "c": 7.238}, "sites": [["Y", "4k", 0, 0, 0.2539], ["Y", "8n", 0, 0.3352, 0.2507], ["Ag", "2b", 0.5, 0, 0], ["Ag", "4i", 0, 0.1662, 0], ["Ag", "4j", 0, 0.1715, 0.5], ["Au", "2c", 0.5, 0, 0.5]], "relaxed_in": "r²SCAN", "starting_structure": "a calculated one from the Alexandria database"}, "values": {"sites": null}, "ground_state": {"method": "r²SCAN", "program": "dft", "energy_above_hull_meV_per_atom": 1, "magnetic_order": "none"}, "notes_on_the_results": {"notes": ["The gradients are for atoms at rest. Vzz is the tensor's principal value of largest size, in 10²¹ V/m², and η its asymmetry. C_Q is the size of eQVzz/h, for ¹⁹⁷Au, which has spin 3/2 and Q = +547 mb (Stone, IAEA, INDC(NDS)-0833, 2021). A site's number counts its element's sites in the structure's order. None is given as a value, since a gradient at Au didn't settle.", "The gradient at Au didn't settle, since its Vzz of about +1.18 changes by 0.72 on a coarser mesh of k-points.", "Vzz at other sites: Y1 +1.04 (with η = 0.90, so of unsure sign), Y2 +0.50 (with η = 0.87, so of unsure sign), Ag1 +2.02, Ag2 +0.25, Ag3 −0.74. Vzz at Ag2 and Ag3 is unsure, since it changes much with the k-points.", "At another element's site that isn't called unsure, a coarser mesh of k-points may change the gradient by up to a quarter, or by 0.04 × 10²¹ V/m² where it is small."]}, "run_times": {"this_property": ["r²SCAN single point with electric field gradients, 2 runs (12 atoms, 800 eV cutoff): 31 s (320 k-points) and 63 s (648 k-points) on 16 vCPUs (AMD EPYC)."]}}